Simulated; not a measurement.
{"formula": "ScZrNi2", "space_group": "Amm2", "property": "plasma frequency and Fermi velocity", "method": {"name": "r²SCAN", "program": "The DFT code and BoltzTraP2 26.3.1", "known_error": "In our tests on 28 metals, its plasma frequencies missed the measured ones by 13% in the median and were mostly too high, most of all in the magnets Fe and FeSn, at 1.7 and 2.6 times the measured."}, "notes": ["BoltzTraP2 interpolated the bands from 509 irreducible k-points. The sums over the Fermi surface are at 300 K, without spin–orbit coupling. The plasma frequency is Drude's, unscreened. All electrons are taken to have one mean free path λ, which isn't calculated. Correlations that make electrons heavier are left out."], "values": {"plasma_frequency_eV": 3.89, "rms_fermi_velocity_1e5_m_per_s": 3.97, "resistivity_times_mean_free_path_1e-16_ohm_m2": 13.3, "lowest_plasma_frequency_eV": 3.32, "highest_plasma_frequency_eV": 4.24, "resistivity_times_mean_free_path_along_best_axis_1e-16_ohm_m2": 11.1, "resistivity_times_mean_free_path_along_worst_axis_1e-16_ohm_m2": 17.5}, "structure": {"cell": {"a": 4.174, "b": 3.314, "c": 9.481}, "sites": [["Sc", "2a", 0, 0, 0], ["Zr", "2b", 0.5, 0, 0.279], ["Ni", "2a", 0, 0, 0.7202], ["Ni", "2b", 0.5, 0, 0.5606]], "relaxed_in": "r²SCAN", "starting_structure": "a calculated one from the Alexandria database"}, "ground_state": {"method": "r²SCAN", "program": "dft", "energy_above_hull_meV_per_atom": 15, "magnetic_order": "none"}, "notes_on_the_results": {"notes": ["The plasma frequency is 4.24 eV along a, 4.06 along b and 3.32 along c, with a root mean square of 3.89. On their own k-mesh, these sums have 0.60 states per eV and atom at the Fermi level.", "The resistivity times λ is 11.1 × 10⁻¹⁶ Ω m² along a, 12.9 along b and 17.5 along c, with a harmonic mean of 13.3."]}, "run_times": {"this_property": ["r²SCAN single point with band energies, 3 runs (4 atoms, 756 k-points): from 14 s (bands at 192 k-points) to 19 s (bands at 320 k-points) on 4 vCPUs (AMD EPYC), summing to 50 s.", "BoltzTraP2, band interpolation and Boltzmann transport, 2 runs (4 atoms, 4 bands): 3 s (192 irreducible k-points) and 4 s (509 irreducible k-points) on 4 vCPUs (AMD EPYC).", "Together these used 3.8 vCPU-minutes."]}}